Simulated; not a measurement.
{"formula": "Na2TlFeO4", "space_group": "P2/m", "property": "refractive index and optical absorption", "method": {"name": "r²SCAN+U by independent particles, moved to HSE06's gap, without excitons, local fields, phonons or spin–orbit coupling", "program": "dft", "known_error": "We have no test on magnets, and in our tests on 54 other crystals with direct gaps over 1.2 eV, it missed the refractive index measured below the gap by 3% on average."}, "notes": ["In a magnet one shift for all transitions is crude, and those within an ion's own shell, which colour many such crystals, are missing. If p, d or f levels of Tl form a band edge, spin–orbit coupling mixes them, which can brighten a weak or forbidden transition, though not one that parity forbids, and can shrink the spread between polarisations.", "The onsets share the error of HSE06's gap. In our tests on 44 magnetic insulators of 3d metals, HSE06 missed the measured gap, mostly an edge of absorption, by 0.7 eV on average, and was usually too wide.", "The remaining notes are on the crystal's structure and ground state.", "In our tests on oxides, the gap in r²SCAN with a U missed measured ones by 0.5 eV on average, and was about as often too wide as too narrow.", "r²SCAN+U can choose the wrong magnetic order, or give one to a crystal that really has none."], "structure": {"cell": {"a": 5.596, "b": 3.191, "c": 5.723, "beta": 109.08}, "sites": [["Na", "1a", 0, 0, 0], ["Na", "1e", 0.5, 0.5, 0], ["Tl", "1f", 0, 0.5, 0.5], ["Fe", "1g", 0.5, 0, 0.5], ["O", "2m", 0.2671, 0, 0.7159], ["O", "2n", 0.2847, 0.5, 0.2912]], "relaxed_in": "r²SCAN+U (U = 2.5 eV on Fe)", "starting_structure": "a calculated one from the Alexandria database"}, "values": {"refractive_index_at_long_wavelengths": 2.07, "electronic_permittivity": 4.28, "refractive_index_at_589_nm": 2.16, "refractive_index_at_589_nm_by_polarisation": {"perpendicular to the ab plane": 2.01, "along b": 2.22, "along a": 2.25}, "birefringence_at_long_wavelengths": 0.202, "birefringence_at_589_nm": 0.243, "abbe_number": null, "onset_of_direct_absorption_at_1_per_μm_eV": 3.34, "onset_above_band_gap_eV": 0.7, "onset_of_direct_absorption_at_10_per_μm_eV": 3.72, "direct_absorption_at_589_nm_per_μm": 0, "efficiency_of_an_ideal_solar_cell_0.5_μm_thick_by_direct_absorption_percent": 2.3}, "ground_state": {"method": "r²SCAN+U", "program": "dft", "energy_above_hull_meV_per_atom": 54, "magnetic_order": "antiferromagnetic"}, "notes_on_the_results": {"notes": ["Every transition is moved up by 0.97 eV, which makes the least direct gap 2.68 eV, as in HSE06. The band gap in HSE06 is 2.64 eV, and without phonons nothing is absorbed between the two.", "The transition across r²SCAN+U's least direct gap is forbidden or nearly so: its Kane energy 2|p|²/m is under 0.01 eV. The first transition at that point whose mean Kane energy is 1 eV or more lies 0.92 eV higher.", "Direct absorption that is under 1 per μm, but can still matter in a thick piece, begins at the least direct gap of 2.68 eV.", "Some polarisation reaches 1 per μm at 3.23 eV, and at 3.43 eV all of them do, a spread of 0.20 eV. The first polarisation lies at 6° from a and the last along c, 76° apart.", "Up to 10 eV, the mean ε₂, smoothed by 0.1 eV, has peaks of 3.6 at 4.3 eV, 5.9 at 5.6 eV and 3.2 at 8.9 eV.", "The mean index rises by 0.0817 from 656 to 486 nm, for an Abbe number of 14.3, which doesn't count, since the crystal absorbs at or near those wavelengths.", "Sunlight (AM1.5G) offers 4.6 mA/cm² above the band gap of 2.64 eV, of which a film 500 nm thick on a mirror, with no reflection at its front, absorbs 1.1. With only the radiative loss of a perfect absorber with that gap, a film's efficiency would be 2.3%."]}, "run_times": {"this_property": ["HSE06 single point with band energies (16 atoms, 48 k-points, bands at 6 k-points, spin-polarised): 41 s on 16 vCPUs (Intel Xeon).", "r²SCAN+U single point with independent-particle optics (16 atoms, 240 k-points, 120-point k-mesh for the optics, 125 bands, k·p interpolation between the k-points, spin-polarised): 84 s on 16 vCPUs (Intel Xeon).", "r²SCAN+U single point with independent-particle optics (16 atoms, 240 k-points, 1 k-point for the optics, 33 empty bands, spin-polarised): 28 s on 16 vCPUs (Intel Xeon).", "Together these used 41 vCPU-minutes."]}}